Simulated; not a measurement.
{"formula": "Mn5Sb(PO4)6", "space_group": "P1", "property": "refractive index and optical absorption", "method": {"name": "r²SCAN+U by independent particles, moved to HSE06's gap, without excitons, local fields, phonons or spin–orbit coupling", "program": "dft", "known_error": "We have no test on magnets, and in our tests on 54 other crystals with direct gaps over 1.2 eV, it missed the refractive index measured below the gap by 3% on average."}, "notes": ["The onsets share the error of HSE06's gap. In our tests on 44 magnetic insulators of 3d metals, HSE06 missed the measured gap, mostly an edge of absorption, by 0.7 eV on average, and was usually too wide.", "Coordinates of k are in the reciprocal axes of the conventional cell.", "The remaining notes are on the crystal's structure and ground state.", "In our tests on oxides of divalent Mn or Ni, the gap in r²SCAN with a U was mostly too narrow, by up to 1.8 eV.", "r²SCAN+U can choose the wrong magnetic order, or give one to a crystal that really has none.", "With a U, an order of the d orbitals can distort a crystal far more than it really does."], "caution": "Some of these results are doubtful; see the notes after them.", "structure": {"cell": {"a": 8.451, "b": 8.54, "c": 8.564, "alpha": 60.62, "beta": 88.5, "gamma": 60.38}, "sites": [["Mn", "1a", 0, 0, 0], ["Mn", "1a", 0.0505, 0.3195, 0.3314], ["Mn", "1a", 0.1347, 0.5838, 0.7086], ["Mn", "1a", 0.5657, 0.2953, 0.8498], ["Mn", "1a", 0.6308, 0.5768, 0.2082], ["Sb", "1a", 0.499, 0.003, 0.4962], ["P", "1a", 0.3155, 0.4987, 0.3992], ["P", "1a", 0.3162, 0.788, 0.8123], ["P", "1a", 0.3262, 0.0703, 0.1062], ["P", "1a", 0.8162, 0.7965, 0.8942], ["P", "1a", 0.8228, 0.0884, 0.3041], ["P", "1a", 0.8249, 0.496, 0.6069], ["O", "1a", 0.1341, 0.9192, 0.8461], ["O", "1a", 0.1394, 0.0999, 0.0526], ["O", "1a", 0.1398, 0.695, 0.2453], ["O", "1a", 0.3067, 0.9651, 0.6156], ["O", "1a", 0.3082, 0.1055, 0.2757], ["O", "1a", 0.3085, 0.304, 0.4228], ["O", "1a", 0.3209, 0.6205, 0.7836], ["O", "1a", 0.3247, 0.4662, 0.5932], ["O", "1a", 0.3544, 0.2397, 0.9555], ["O", "1a", 0.4965, 0.669, 0.9569], ["O", "1a", 0.4994, 0.8477, 0.1767], ["O", "1a", 0.5036, 0.4666, 0.3665], ["O", "1a", 0.6286, 0.1188, 0.334], ["O", "1a", 0.6377, 0.9217, 0.7302], ["O", "1a", 0.6406, 0.7243, 0.534], ["O", "1a", 0.7849, 0.3381, 0.757], ["O", "1a", 0.8002, 0.9741, 0.9116], ["O", "1a", 0.8099, 0.1125, 0.1131], ["O", "1a", 0.8157, 0.6267, 0.0797], ["O", "1a", 0.8242, 0.2788, 0.2822], ["O", "1a", 0.8524, 0.4676, 0.4438], ["O", "1a", 0.9894, 0.8831, 0.461], ["O", "1a", 0.9967, 0.4779, 0.6831], ["O", "1a", 0.9986, 0.6741, 0.8584]], "relaxed_in": "r²SCAN+U (U = 1.7 eV on Mn)", "starting_structure": "a calculated one from the Materials Project"}, "values": {"refractive_index_at_long_wavelengths": 1.76, "electronic_permittivity": 3.1, "refractive_index_at_589_nm": 1.82, "refractive_index_at_589_nm_by_polarisation": {"at 42° from c": 1.76, "at 4° from b": 1.83, "at 30° from a": 1.86}, "birefringence_at_long_wavelengths": 0.083, "birefringence_at_589_nm": 0.101, "abbe_number": null, "onset_of_direct_absorption_at_1_per_μm_eV": 2.73, "onset_above_band_gap_eV": 0.1, "onset_of_direct_absorption_at_10_per_μm_eV": 3.19, "direct_absorption_at_589_nm_per_μm": 0, "efficiency_of_an_ideal_solar_cell_0.5_μm_thick_by_direct_absorption_percent": 8.1}, "ground_state": {"method": "r²SCAN+U", "program": "dft", "energy_above_hull_meV_per_atom": 39, "magnetic_order": "ferrimagnetic"}, "notes_on_the_results": {"notes": ["Every transition is moved up by 1.46 eV, which makes the least direct gap 2.66 eV, as in HSE06. The band gap in HSE06 is 2.63 eV, and without phonons nothing is absorbed between the two.", "The transition across r²SCAN+U's least direct gap, at the zone-boundary point k = (0.5, 0, −0.5), is forbidden or nearly so: its Kane energy 2|p|²/m is under 0.01 eV. No transition at that point up to 3.0 eV higher has a mean Kane energy of 1 eV.", "Some polarisation reaches 1 per μm at 2.71 eV, and at 2.82 eV all of them do, a spread of 0.12 eV. The first polarisation lies at 26° from b and the last at 12° from c, 88° apart.", "Up to 10 eV, the mean ε₂, smoothed by 0.1 eV, has peaks of 1.1 at 3.3 eV, 0.66 at 4.1 eV, 0.71 at 4.6 eV and 1.6 at 6.5 eV.", "The mean index rises by 0.0809 from 656 to 486 nm, for an Abbe number of 10.1, which doesn't count, since the crystal absorbs at or near those wavelengths.", "Sunlight (AM1.5G) offers 4.7 mA/cm² above the band gap of 2.63 eV, of which a film 500 nm thick on a mirror, with no reflection at its front, absorbs 3.8. With only the radiative loss of a perfect absorber with that gap, a film's efficiency would be 8.1%. That is as uncertain as the absorption near the edge.", "The shift exceeds the gap that it corrects, so the strength of the absorption near the edge is uncertain. Where that absorption is strong, the index is uncertain too, even at long wavelengths. In a magnet one shift for all transitions is crude, and those within an ion's own shell, which colour many such crystals, are missing. If p, d or f levels of Sb form a band edge, spin–orbit coupling mixes them, which can brighten a weak or forbidden transition, though not one that parity forbids, and can shrink the spread between polarisations.", "The remaining notes are on the crystal's structure and ground state.", "The crystal's relaxation began in space group R3 with 36 atoms in the primitive cell, and didn't keep that symmetry."]}, "run_times": {"this_property": ["HSE06 single point with band energies (36 atoms, 3×3×3 k-mesh, bands at 7 k-points, spin-polarised): 1.7 min on 32 vCPUs (AMD EPYC).", "r²SCAN+U single point with independent-particle optics (36 atoms, 144 k-points, 72-point k-mesh for the optics, 260 bands, k·p interpolation between the k-points, spin-polarised): 6.5 min on 16 vCPUs (AMD EPYC).", "r²SCAN+U single point with independent-particle optics (36 atoms, 144 k-points, 1 k-point for the optics, 70 empty bands, spin-polarised): 6.4 min on 16 vCPUs (AMD EPYC).", "Together these used 4.3 vCPU-hours."]}}